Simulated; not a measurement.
{"formula": "C4H8F4MoN2O4Zn", "space_group": "P3_121", "property": "orbital make-up of the electronic states", "method": {"name": "r²SCAN+rVV10, with Löwdin's projections of the states", "program": "our DFT code", "known_error": "In our tests on 61 crystals, our DFT code and VASP agreed within 0.05 eV on a centre and 1 point on a share nine times in ten, but another choice of orbitals often changes a share by 10 to 60% of itself, and typically moves a centre by 0.1 eV, or by 0.3 for an early metal's d and 0.7 for a metal's p."}, "notes": ["Our DFT code projects the states on free atoms' orbitals, made orthogonal by Löwdin's method, and our own script averages over energy, so counts and shares are approximate.", "A shell's centre is the mean energy of the middle 80% of its filled states, over all its element's atoms, and its marks are the means around their 10% and 90% points. Its count includes its share of the bonds, so a formally empty shell has one too.", "In our tests against measurement (in arXiv:1505.05245 and arXiv:2007.11150), r²SCAN put the d states of Zn and Cd 1.6 to 3.2 eV too high.", "Energies are from the valence-band top, and states are counted down to −12 eV, or −17 for Zn 3d. A shell may have gaps between its marks, so its centre is a mean and needn't be a level. Weight in a distant band can pull a mark far out, and the centre too.", "The shares of the highest filled and the lowest empty state are means over any states that are degenerate with them. Those within 0.3 eV can differ, since a flatter band nearby can outweigh that state.", "The rest of the states lies in shells that aren't named, such as most elements' outer s, or in no orbital, as between the atoms. Most metals' empty p shells aren't projected on, so their neighbours' counts and shares take in part of that weight.", "The remaining notes are on the crystal's structure and ground state.", "The gap in r²SCAN+rVV10 is typically 20 to 30% too narrow, by our tests."], "caution": "Some of these results are doubtful; see the notes after them.", "structure": {"cell": {"a": 7.169, "c": 16.018}, "sites": [["N", "3a", 0.0737, 0, "1/3"], ["N", "3a", 0.4623, 0, "1/3"], ["H", "6c", 0.0534, 0.3669, 0.4062], ["H", "6c", 0.0396, 0.8896, 0.4555], ["H", "6c", 0.1063, 0.4958, 0.7888], ["H", "6c", 0.1638, 0.5361, 0.9401], ["Zn", "3a", 0.7689, 0, "1/3"], ["Mo", "3b", 0.4612, 0, "5/6"], ["C", "6c", 0.0587, 0.3944, 0.734], ["C", "6c", 0.0593, 0.2009, 0.7341], ["O", "6c", 0.103, 0.3815, 0.9334], ["O", "6c", 0.1665, 0.6915, 0.1131], ["F", "6c", 0.1556, 0.8433, 0.7805], ["F", "6c", 0.1933, 0.5082, 0.2577]], "relaxed_in": "r²SCAN+rVV10", "starting_structure": "a measured one from the Crystallography Open Database"}, "values": {"filled_shells": {"N 2p": {"electrons_per_atom": 3.6, "centre_eV": -4.47, "lower_mark_eV": -9.9, "upper_mark_eV": -1.0}, "H 1s": {"electrons_per_atom": 0.5, "centre_eV": -6.32, "lower_mark_eV": -9.2, "upper_mark_eV": -3.3}, "Zn 3d": {"electrons_per_atom": 10.0, "centre_eV": -3.77, "lower_mark_eV": -5.3, "upper_mark_eV": -1.7}, "Mo 4d": {"electrons_per_atom": 3.2, "centre_eV": -4.81, "lower_mark_eV": -6.0, "upper_mark_eV": -2.7}, "C 2p": {"electrons_per_atom": 2.8, "centre_eV": -5.08, "lower_mark_eV": -10.1, "upper_mark_eV": -1.0}, "O 2p": {"electrons_per_atom": 4.8, "centre_eV": -3.36, "lower_mark_eV": -7.3, "upper_mark_eV": -1.3}, "F 2p": {"electrons_per_atom": 5.6, "centre_eV": -3.61, "lower_mark_eV": -5.7, "upper_mark_eV": -2.1}}, "shares_within_0.3_eV_of_the_valence_band_top_percent": {"N 2p": 36, "Zn 3d": 17, "O 2p": 15, "C 2p": 14, "H 1s": 5, "F 2p": 2, "the rest": 12}, "shares_within_0.3_eV_of_the_conduction_band_bottom_percent": {"Mo 4d": 50, "O 2p": 19, "N 2p": 9, "F 2p": 9, "C 2p": 8, "the rest": 5}, "shares_of_the_highest_filled_state_percent": {"N 2p": 35, "Zn 3d": 16, "O 2p": 15, "C 2p": 14, "H 1s": 5, "F 2p": 3, "the rest": 11}, "shares_of_the_lowest_empty_state_percent": {"Mo 4d": 62, "O 2p": 20, "F 2p": 12, "the rest": 5}}, "ground_state": {"method": "r²SCAN+rVV10", "program": "our DFT code", "energy_above_hull_meV_per_atom": 142, "magnetic_order": "none"}, "notes_on_the_results": {"notes": ["What a shell has below the lowest energy that is counted, as in the 2s bands of N, O and F, is left out, so its count can be short. That limit may run through a band here, so the marks and centres of C 2p may depend on it."]}, "run_times": {"this_property": ["Our DFT code, r²SCAN+rVV10 single point with density of states (72 atoms, 48 k-points, 324-point k-mesh for the density of states): 2.7 min on 16 vCPUs (AMD EPYC)."]}}